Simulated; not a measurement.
{"formula": "CoTiTe2", "space_group": "Cmce", "property": "plasma frequency and Fermi velocity", "method": {"name": "r²SCAN+rVV10", "program": "The DFT code and BoltzTraP2 26.3.1", "known_error": "In our tests on 28 metals, its plasma frequencies missed the measured ones by 13% in the median and were mostly too high, most of all in the magnets Fe and FeSn, at 1.7 and 2.6 times the measured."}, "notes": ["BoltzTraP2 interpolated the bands from 656 irreducible k-points. The sums over the Fermi surface are at 300 K, without spin–orbit coupling. The plasma frequency is Drude's, unscreened. All electrons are taken to have one mean free path λ, which isn't calculated. Correlations that make electrons heavier are left out.", "These are the figures of the magnetic order that is given, and can change much with that order.", "The remaining notes are on the crystal's structure and ground state.", "r²SCAN+rVV10 can give a metal moments that are too large, or that the real one lacks, and can choose the wrong order.", "r²SCAN puts the magnetic metals Cr, Fe and Co too low in energy beside many of their compounds, so this crystal's energy above the hull may be too high."], "caution": "Some of these results are doubtful; see the notes after them.", "structure": {"cell": {"a": 7.8, "b": 14.687, "c": 6.33}, "sites": [["Co", "8f", 0, 0.0581, 0.147], ["Ti", "8d", 0.2842, 0, 0], ["Te", "8e", 0.25, 0.158, 0.25], ["Te", "8f", 0, 0.1069, 0.7544]], "relaxed_in": "r²SCAN+rVV10", "starting_structure": "a calculated one, made by putting other elements into a structure from the Materials Project or the Crystallography Open Database and relaxing it with the learned potential PET-OMat"}, "values": {"plasma_frequency_eV": 1.3, "rms_fermi_velocity_1e5_m_per_s": 2.62, "resistivity_times_mean_free_path_1e-16_ohm_m2": 88.6, "lowest_plasma_frequency_eV": 0.55, "highest_plasma_frequency_eV": 1.71, "resistivity_times_mean_free_path_along_best_axis_1e-16_ohm_m2": 51.8, "resistivity_times_mean_free_path_along_worst_axis_1e-16_ohm_m2": 353, "spin_polarisation_of_current_percent": 36}, "ground_state": {"method": "r²SCAN+rVV10", "program": "dft", "energy_above_hull_meV_per_atom": 72, "magnetic_order": "ferrimagnetic", "kind_of_order_is_decided_in_this_method": false}, "notes_on_the_results": {"notes": ["The plasma frequency is 1.71 eV along a, 1.36 along c and 0.55 along b, with a root mean square of 1.30.", "The resistivity times λ is 51.8 × 10⁻¹⁶ Ω m² along a, 85.1 along c and 353 along b, with a harmonic mean of 88.6.", "The mean plasma frequency is 1.07 eV for the majority spin and 0.73 eV for the minority spin, which add in squares. In these sums the two spins have 0.06 and 0.15 states per eV and atom, with root-mean-square velocities of 4.03 and 1.76 × 10⁵ m/s. With one relaxation time, the current's spin polarisation is 36%, in favour of the majority spin.", "In this method it has few carriers, whose number rests on a slight overlap of the bands, so these figures are only rough.", "The remaining notes are on the crystal's structure and ground state.", "Another structure of this formula, one from our own calculations in space group P3m1, lies 47 meV per atom below the crystal.", "The magnetic order is undecided, since the lowest states are too close to rank with confidence."]}, "run_times": {"this_property": ["r²SCAN+rVV10 single point with band energies, 8 runs (16 atoms, 280 k-points, spin-polarised): from 57 s (bands at 45 k-points) to 2.6 min (bands at 320 k-points) on 16 vCPUs, summing to 11 min.", "BoltzTraP2, band interpolation and Boltzmann transport, 4 runs (16 atoms, 18 bands): from 3 s (106 irreducible k-points) to 6 s (656 irreducible k-points) on 4 vCPUs (AMD EPYC), summing to 19 s.", "Together these used 3.1 vCPU-hours."]}}